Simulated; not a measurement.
{"formula": "Y3Rh9Si2Sb3", "space_group": "P-62m", "property": "relaxed structure and formation energy", "method": {"name": "r²SCAN", "program": "dft", "known_error": "On alloys and other crystals with few anions or none in our tests, it missed measured formation enthalpies by 0.05 eV per atom and volumes by 1.5% on average. Its competing phases and elements may have used any of our builds. Put on one zero, their energies agreed within 0.13 meV per atom in nine of ten, but about one magnetic run in fifty ended in another state."}, "notes": ["A learned potential took the relaxation's first steps, and DFT finished it. No distortion of lower symmetry was looked for, except any that an order of spins or orbitals brings, so the crystal may be unstable against one.", "The values with spin–orbit coupling rest on a further run, with no atom moved. All the others leave it out.", "The hull is built from a list of measured and predicted phases of these elements, in the same method. Most of those were relaxed by a learned potential and then loosely by DFT, which in a few left the potential's cell as it was.", "In our tests the cohesive energies of 22 transition metals missed by 0.4 eV per atom on average, and a compound carries its elements' errors in proportion.", "The states at the Fermi level are averaged over about 0.1 eV.", "A label such as Rh1 counts that element's sites, in the structure's order.", "Our list of phases has no other structure of this formula, so none was compared."], "structure": {"cell": {"a": 9.663, "c": 3.572}, "sites": [["Y", "3f", 0.4002, 0, 0], ["Rh", "3g", 0.165, 0, 0.5], ["Rh", "6k", 0.1856, 0.7027, 0.5], ["Si", "2c", "1/3", "2/3", 0], ["Sb", "3f", 0.7607, 0, 0]], "relaxed_in": "r²SCAN", "before_relaxation": {"source": "a guess, made by putting other elements into another crystal's structure, and relaxing or resizing it with learned potentials", "space_group": "P-62m", "cell": {"a": 9.685, "c": 3.544}, "sites": [["Y", "3f", 0.4027, 0, 0], ["Rh", "3g", 0.1686, 0, 0.5], ["Rh", "6k", 0.186, 0.7035, 0.5], ["Si", "2c", "1/3", "2/3", 0], ["Sb", "3f", 0.7629, 0, 0]]}}, "values": {"formation_energy_eV_per_atom": -0.893, "energy_above_hull_meV_per_atom": 8, "cohesive_energy_eV_per_atom": 5.5, "band_gap_eV": 0.0, "states_at_fermi_level_per_eV_per_atom": 0.43, "unenhanced_sommerfeld_coefficient_mJ_per_K2_per_mol_of_atoms": 1.02, "density_g_per_cm3": 9.28, "volume_Å3_per_atom": 16.99, "magnetic_order": "none", "formation_energy_with_spin_orbit_eV_per_atom": -0.888, "band_gap_with_spin_orbit_eV": 0.0, "states_at_fermi_level_with_spin_orbit_per_eV_per_atom": 0.44, "dimensions_of_bonding": 3, "is_polar": false, "nearest_neighbours_Å": {"Rh–Si": 2.42, "Rh–Sb": 2.72, "Y–Rh": 2.89}, "neighbours": {"Y": "10 Rh (2 at 2.89, 4 at 3.12 and 4 at 3.13 Å), 2 Si at 2.95 Å, 3 Sb (2 at 3.37 and 1 at 3.48 Å) and 2 Y at 3.57 Å", "Rh1": "4 Sb at 2.72 Å, 4 Rh (2 at 2.76 and 2 at 2.98 Å) and 2 Y at 2.89 Å", "Rh2": "2 Si at 2.42 Å (95° apart), 2 Sb at 2.78 Å, 4 Rh (2 at 2.82, 1 at 2.98 and 1 at 3.11 Å) and 4 Y (2 at 3.12 and 2 at 3.13 Å)", "Si": "6 Rh at 2.42 Å and 3 Y at 2.95 Å", "Sb": "8 Rh (4 at 2.72 and 4 at 2.78 Å) and 2 Y at 3.37 Å [1 more Y at 3.48 Å]"}, "shortest_distances_of_other_pairs_Å": {"Si–Si": 3.57, "Sb–Sb": 3.57, "Si–Sb": 3.76}, "lowest_mixture_of_other_formulas": [{"formula": "Y3Rh8Sb4", "space_group": "Fm-3m", "share_of_atoms": 0.353, "formation_energy_eV_per_atom": -0.783, "structure_is_from": "Alexandria"}, {"formula": "Y2Rh12Si7", "space_group": "P-3", "share_of_atoms": 0.323, "formation_energy_eV_per_atom": -1.022, "structure_is_from": "Alexandria"}, {"formula": "Y4Rh7Sb6", "space_group": "Im-3m", "share_of_atoms": 0.233, "formation_energy_eV_per_atom": -0.958, "structure_is_from": "OQMD"}, {"formula": "Y2Rh6Si", "space_group": "Fm-3m", "share_of_atoms": 0.091, "formation_energy_eV_per_atom": -0.788, "structure_is_by_analogy": true}], "energy_above_that_mixture_meV_per_atom": 8}, "notes_on_the_results": {"notes": ["The formation energy is relative to hcp Y (ferromagnetic in r²SCAN, unlike the real metal; the moments lower that metal by about 40 meV per Y atom), fcc Rh, diamond Si and rhombohedral Sb.", "The relaxed crystal is itself among the listed phases, one built by analogy with a form of Ho₃Rh₉Sn₃Si₂.", "No lower state came from starting with parallel or opposed spins."]}, "run_times": {"relaxation_and_ground_state": ["The learned potential PET-MAD, first guess at the structure, which DFT may not use (17 atoms): 10 s on 4 vCPUs (AMD EPYC).", "r²SCAN single point, 6 runs (17 atoms): from 21 s (160 k-points, light settings) to 47 s (350 k-points) on 4 vCPUs (AMD EPYC), summing to 3.6 min.", "r²SCAN single point, 5 runs (spin-polarised, light settings): from 24 s (17 atoms, 160 k-points) to 67 s (34 atoms, 80 k-points) on 16 vCPUs (AMD EPYC), summing to 4.0 min.", "r²SCAN relaxation (17 atoms, 176 k-points, 7 steps): 21 s on 16 vCPUs (AMD EPYC).", "r²SCAN single point with band energies (17 atoms, 176 k-points, bands at 100 k-points): 28 s on 16 vCPUs (AMD EPYC).", "r²SCAN single point with density of states (17 atoms, 72 k-points, 576-point k-mesh for the density of states): 13 s on 16 vCPUs (AMD EPYC).", "r²SCAN+SOC single point with density of states (17 atoms, 72 k-points, 576-point k-mesh for the density of states): 42 s on 16 vCPUs (AMD EPYC).", "Together these used 1.8 vCPU-hours."]}}